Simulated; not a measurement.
{"formula": "Nb2NiTe2Se4", "space_group": "C2/m", "property": "plasma frequency and Fermi velocity", "method": {"name": "r²SCAN+rVV10", "program": "The DFT code and BoltzTraP2 26.3.1", "known_error": "In our tests on 28 metals, its plasma frequencies missed the measured ones by 13% in the median and were mostly too high, most of all in the magnets Fe and FeSn, at 1.7 and 2.6 times the measured."}, "notes": ["BoltzTraP2 interpolated the bands from 2100 irreducible k-points. The sums over the Fermi surface are at 300 K, without spin–orbit coupling. The plasma frequency is Drude's, unscreened. All electrons are taken to have one mean free path λ, which isn't calculated. Correlations that make electrons heavier are left out."], "structure": {"cell": {"a": 13.379, "b": 3.467, "c": 11.515, "beta": 125.9}, "sites": [["Ni", "2a", 0, 0, 0], ["Nb", "4i", 0.3128, 0, 0.7028], ["Te", "4i", 0.2307, 0, 0.1393], ["Se", "4i", 0.0095, 0, 0.2064], ["Se", "4i", 0.3471, 0, 0.488]], "relaxed_in": "r²SCAN+rVV10", "starting_structure": "a calculated one from the Open Quantum Materials Database"}, "values": {"plasma_frequency_eV": 1.95, "rms_fermi_velocity_1e5_m_per_s": 3.79, "resistivity_times_mean_free_path_1e-16_ohm_m2": 50.7, "lowest_plasma_frequency_eV": 0.6, "highest_plasma_frequency_eV": 3.09, "resistivity_times_mean_free_path_along_best_axis_1e-16_ohm_m2": 21.3, "resistivity_times_mean_free_path_along_worst_axis_1e-16_ohm_m2": 366}, "ground_state": {"method": "r²SCAN+rVV10", "program": "dft", "energy_above_hull_meV_per_atom": 121, "magnetic_order": "none"}, "notes_on_the_results": {"notes": ["The plasma frequency is 3.09 eV along b, 1.22 at 4° from the normal to the ab plane and 0.60 at 4° from a, with a root mean square of 1.95. On their own k-mesh, these sums have 0.24 states per eV and atom at the Fermi level.", "The resistivity times λ is 21.3 × 10⁻¹⁶ Ω m² along b, 106 at 6° from the normal to the ab plane and 366 at 6° from a, with a harmonic mean of 50.7."]}, "run_times": {"this_property": ["r²SCAN+rVV10 single point with band energies, 8 runs (9 atoms, 225 k-points): from 13 s (bands at 320 k-points) to 31 s (bands at 1,050 k-points) on 16 vCPUs (Intel Xeon), summing to 2.9 min.", "BoltzTraP2, band interpolation and Boltzmann transport, 4 runs (9 atoms, 4 bands): from 2 s (119 irreducible k-points) to 17 s (2,100 irreducible k-points) on 4 vCPUs (AMD EPYC), summing to 24 s.", "Together these used 49 vCPU-minutes."]}}